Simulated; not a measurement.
{"material": "V on c-BN(001)", "family": "contacts to nitride semiconductors", "design": {"semiconductor": "c-BN", "face": "(001)", "contact": "V"}, "name": "V on c-BN(001)", "semiconductor": "c-BN", "semiconductor_face": "(001)", "contact": "V", "contact_structure": "bcc", "contact_space_group": "Im-3m", "spin": "none, so any magnetic order is left out", "terminating_element": null, "segregated_element": null, "method": "Periodic cells of alternating semiconductor and contact, each with two interfaces and its own orientation of the contact, which takes the strain. The learned potential PET-MAD chose each cell's endings and arrangement. Our DFT code then relaxed all but the semiconductor's middle in r²SCAN (PAW, 480 eV). That build's own runs of the bulk crystals set its energies and levels against tables of the crystals' lattices, energies of formation and HSE06 band edges. Those tables and the comparison with measurements were made beforehand, with older builds of our DFT code. A barrier joins r²SCAN's Fermi level to the bulk's HSE06 band edges through the electrostatic potential in that middle, with spin–orbit coupling in the valence edge. It and the interface energy are means of the cell's two interfaces. The interface energy is against the bulk semiconductor and the strained contact, whose strain energy is the learned potential's, at the chemical potentials given, which are in the middle of any range that is left free, and against the pure element for any added atoms. That with no reservoir has each cell at the potentials that favour it least, of those that the two crystals allow. A relaxation has settled once its forces are under 0.12 eV/Å and the next step promises under 0.03 eV, or once they are under 0.35 eV/Å and two steps have gained under 0.03 eV.", "check_against_measurements": {"summary": "This method failed its comparison with measurements on such contacts. Against published electron barriers of 13 contacts on GaN and AlN, it was 1.16 eV off (root mean square), though studies of n-type and p-type layers differ by more than that among themselves. Within one study, the difference between two contacts was 1.00 eV off, which is worse than the 0.42 eV of predicting none. AlGaN₂, BN, most compounds and interface energies are unchecked. That comparison came before the search was made to favour stoichiometric faces, and a rerun of most of its cases was still worse than predicting none. The calculated gaps of GaN and AlN are 3.15 and 5.61 eV, against a measured 3.43 (Liu et al., MRS Proceedings) and 6.02 (Physical Review B 82, 075208, 2010). So these values are this method's, and aren't known to be a real contact's.", "properties": {}}, "notes": ["every interface is clean and at 0 K; the search lets the outer 3 to 4 Å of each crystal mix, which for a reactive metal can take up most or all of the contact, as that may be only 11 Å thick", "the search is short and can miss the lowest arrangement, and the barriers have no image lowering or band bending", "the k-mesh is shifted to leave out the zone's centre, so states at a band's very edge aren't sampled; a negative barrier means that the Fermi level lies in the band, and its size is rough", "VASP supplied the band edges' small steps from the k-mesh to the true extrema, and the spin–orbit shift", "in choosing the cells, any more or less N than a stoichiometric face has was priced at whichever end of the semiconductor's range of chemical potentials favours it least"], "electron_barrier_eV": 2.93, "hole_barrier_eV": 2.85, "hse06_band_gap_eV": 5.78, "interface_energy_J_per_m2": 2.28, "interface_energy_with_no_reservoir_J_per_m2": 2.89, "values_are": "means over the cells", "cells_without_a_result": 0, "barrier_standard_error_eV": 0.44, "barrier_standard_error_is": "from the difference between a cell's two interfaces", "chemical_potentials_against_the_elements_eV": {"B": -1.32, "N": -1.32, "V": 0.0}, "cells": [{"contact_face": "(110)", "contact_strains_percent": [4.9, -1.1], "area_angstrom2": 39.2, "formula": "B55N58V42", "electron_barrier_eV": 3.2, "hole_barrier_eV": 2.59, "interface_energy_J_per_m2": 2.03, "rough_electron_barriers_at_the_semiconductors_upper_and_lower_faces_from_the_field_in_its_middle_eV": [2.61, 3.79], "k_mesh": [6, 4, 1], "largest_force_eV_per_angstrom": 0.29, "relaxation_settled": true, "thickest_mixed_layer_angstrom": 0.0, "contact_atoms": 42, "contact_atoms_over_3.6_angstrom_from_the_semiconductors": 21, "structure_from_the_learned_potential": {"lattice_angstrom": [[5.11, 0.0, 0.0], [0.0, 7.665, 0.0], [-2.549, -1.269, 31.384]], "species": ["V", "V", "V", "V", "V", "V", "V", "V", "V", "V", "V", "V", "N", "N", "N", "N", "N", "N", "B", "B", "B", "B", "B", "B", "N", "N", "N", "N", "N", "N", "B", "B", "B", "B", "B", "B", "N", "N", "N", "N", "N", "N", "B", "B", "B", "B", "B", "B", "N", "N", "N", "N", "N", "N", "B", "B", "B", "B", "B", "B", "N", "N", "N", "N", "N", "N", "B", "B", "B", "B", "B", "B", "N", "N", "N", "N", "N", "N", "B", "B", "B", "B", "B", "B", "N", "N", "N", "N", "N", "N", "B", "B", "B", "B", "B", "B", "N", "N", "N", "N", "N", "N", "B", "B", "B", "B", "B", "B", "N", "N", "N", "N", "N", "N", "B", "B", "B", "B", "B", "B", "N", "N", "N", "N", "B", "V", "V", "V", "V", "V", "V", "V", "V", "V", "V", "V", "V", "V", "V", "V", "V", "V", "V", "V", "V", "V", "V", "V", "V", "V", "V", "V", "V", "V", "V"], "cartesian_positions_angstrom": [[2.552, 5.106, -11.635], [5.107, 5.106, -11.634], [4.302, 0.029, -11.565], [1.747, 0.029, -11.565], [3.359, 2.523, -11.564], [0.804, 2.524, -11.564], [4.122, 3.805, -9.552], [3.548, 6.411, -9.551], [1.567, 3.805, -9.551], [0.993, 6.41, -9.55], [-0.001, 1.276, -9.304], [2.553, 1.276, -9.304], [3.848, 2.523, -8.127], [3.817, 0.031, -8.125], [1.294, 2.525, -8.12], [1.26, 0.028, -8.119], [3.828, 5.108, -8.114], [1.28, 5.109, -8.108], [5.106, 5.11, -7.259], [2.56, 5.108, -7.253], [2.574, 2.54, -7.21], [2.545, 0.014, -7.21], [0.008, 2.536, -7.209], [5.091, 0.015, -7.21], [5.099, 6.388, -6.323], [2.559, 3.827, -6.326], [-0.0, 3.828, -6.326], [2.547, 6.388, -6.326], [2.56, 1.277, -6.285], [5.107, 1.273, -6.281], [1.28, 3.83, -5.427], [1.274, 6.389, -5.425], [3.824, 6.388, -5.42], [3.832, 3.834, -5.422], [1.28, 1.279, -5.392], [3.834, 1.279, -5.382], [1.28, 5.111, -4.522], [3.834, 2.562, -4.502], [3.837, 5.111, -4.517], [1.281, -0.003, -4.506], [1.284, 2.558, -4.505], [3.833, 7.66, -4.504], [2.558, -0.006, -3.604], [2.558, 2.562, -3.604], [2.558, 5.11, -3.615], [5.113, -0.002, -3.608], [5.116, 2.557, -3.609], [5.115, 5.111, -3.616], [2.555, 1.278, -2.71], [2.555, 3.832, -2.71], [2.555, 6.387, -2.71], [5.11, 1.278, -2.71], [5.11, 3.832, -2.71], [5.11, 6.387, -2.71], [3.832, 6.387, -1.807], [3.832, 1.278, -1.807], [3.832, 3.832, -1.807], [1.278, 6.387, -1.807], [1.278, 1.278, -1.807], [1.278, 3.832, -1.807], [3.832, 7.665, -0.903], [3.832, 2.555, -0.903], [3.832, 5.11, -0.903], [1.278, 7.665, -0.903], [1.278, 2.555, -0.903], [1.278, 5.11, -0.903], [0.0, 5.11, 0.0], [0.0, 0.0, 0.0], [0.0, 2.555, 0.0], [2.555, 5.11, 0.0], [2.555, 0.0, 0.0], [2.555, 2.555, 0.0], [0.0, 6.387, 0.903], [0.0, 1.278, 0.903], [0.0, 3.832, 0.903], [2.555, 6.387, 0.903], [2.555, 1.278, 0.903], [2.555, 3.832, 0.903], [1.278, 3.832, 1.807], [1.278, 6.387, 1.807], [1.278, 1.278, 1.807], [3.832, 3.832, 1.807], [3.832, 6.387, 1.807], [3.832, 1.278, 1.807], [1.278, 5.11, 2.71], [1.278, 7.665, 2.71], [1.278, 2.555, 2.71], [3.832, 5.11, 2.71], [3.832, 7.665, 2.71], [3.832, 2.555, 2.71], [2.556, 2.556, 3.608], [2.554, 5.108, 3.602], [2.558, 0.002, 3.6], [0.0, 2.559, 3.602], [0.003, 5.105, 3.604], [-0.001, 0.0, 3.604], [2.556, 6.385, 4.505], [2.555, 1.279, 4.51], [5.106, 3.83, 4.508], [0.004, 6.381, 4.511], [5.108, 1.285, 4.505], [2.552, 3.833, 4.509], [1.28, 1.277, 5.39], [1.287, 6.396, 5.394], [3.829, 1.267, 5.393], [3.829, 6.389, 5.393], [3.83, 3.831, 5.409], [1.274, 3.83, 5.405], [1.279, 0.004, 6.302], [3.828, -0.006, 6.307], [1.28, 2.568, 6.32], [3.842, 2.562, 6.317], [1.266, 5.098, 6.313], [3.832, 5.096, 6.322], [0.008, 2.399, 7.144], [5.103, 5.264, 7.146], [5.111, -0.004, 7.198], [2.554, -0.001, 7.222], [2.546, 5.148, 7.259], [2.564, 2.509, 7.261], [0.05, 1.286, 8.09], [5.057, 6.374, 8.091], [2.502, 6.399, 8.099], [2.606, 1.259, 8.102], [2.553, 3.829, 8.534], [3.952, 2.392, 9.266], [1.155, 5.267, 9.269], [1.343, 2.303, 9.302], [3.762, 5.358, 9.305], [2.551, -0.002, 9.587], [5.106, -0.003, 9.587], [2.553, 3.827, 11.24], [5.108, 3.828, 11.338], [1.734, 6.346, 11.512], [3.368, 1.31, 11.512], [0.818, 1.289, 11.548], [4.284, 6.369, 11.55], [0.873, 5.08, 13.506], [3.421, 5.071, 13.497], [2.55, 7.663, 13.589], [1.682, 2.588, 13.497], [5.105, 7.663, 13.584], [4.23, 2.58, 13.507], [1.708, 6.376, 15.635], [4.26, 6.381, 15.632], [3.398, 1.29, 15.635], [2.554, 3.833, 15.606], [0.846, 1.286, 15.632], [5.109, 3.834, 15.601], [2.555, 7.67, 17.748], [5.11, 7.67, 17.747], [4.247, 2.558, 17.708], [3.419, 5.116, 17.708], [1.692, 2.558, 17.709], [0.863, 5.116, 17.707]]}, "structure_relaxed_in_r2scan": {"lattice_angstrom": [[5.11, 0.0, 0.0], [0.0, 7.665, 0.0], [-2.548, -1.274, 31.282]], "species": ["V", "V", "V", "V", "V", "V", "V", "V", "V", "V", "V", "V", "N", "N", "N", "N", "N", "N", "B", "B", "B", "B", "B", "B", "N", "N", "N", "N", "N", "N", "B", "B", "B", "B", "B", "B", "N", "N", "N", "N", "N", "N", "B", "B", "B", "B", "B", "B", "N", "N", "N", "N", "N", "N", "B", "B", "B", "B", "B", "B", "N", "N", "N", "N", "N", "N", "B", "B", "B", "B", "B", "B", "N", "N", "N", "N", "N", "N", "B", "B", "B", "B", "B", "B", "N", "N", "N", "N", "N", "N", "B", "B", "B", "B", "B", "B", "N", "N", "N", "N", "N", "N", "B", "B", "B", "B", "B", "B", "N", "N", "N", "N", "N", "N", "B", "B", "B", "B", "B", "B", "N", "N", "N", "N", "B", "V", "V", "V", "V", "V", "V", "V", "V", "V", "V", "V", "V", "V", "V", "V", "V", "V", "V", "V", "V", "V", "V", "V", "V", "V", "V", "V", "V", "V", "V"], "cartesian_positions_angstrom": [[2.55, 5.108, -11.664], [5.105, 5.108, -11.663], [4.298, 0.027, -11.587], [1.744, 0.026, -11.586], [3.356, 2.526, -11.585], [0.802, 2.525, -11.587], [4.126, 3.818, -9.566], [3.528, 6.399, -9.564], [1.572, 3.818, -9.565], [0.975, 6.399, -9.567], [-0.005, 1.276, -9.327], [2.55, 1.276, -9.329], [3.847, 2.53, -8.136], [3.809, 0.023, -8.137], [1.291, 2.53, -8.138], [1.254, 0.022, -8.139], [3.829, 5.11, -8.119], [1.27, 5.108, -8.123], [5.107, 5.112, -7.255], [2.548, 5.111, -7.26], [2.565, 2.538, -7.219], [2.533, 0.012, -7.22], [0.012, 2.541, -7.22], [5.092, 0.009, -7.22], [5.098, 6.393, -6.323], [2.557, 3.827, -6.332], [0.007, 3.826, -6.331], [2.546, 6.392, -6.326], [2.547, 1.274, -6.295], [5.111, 1.274, -6.296], [1.277, 3.833, -5.43], [1.27, 6.385, -5.427], [3.825, 6.388, -5.426], [3.834, 3.823, -5.437], [1.275, 1.277, -5.395], [3.828, 1.284, -5.407], [1.274, 5.108, -4.516], [3.831, 2.559, -4.506], [3.829, 5.102, -4.528], [1.274, -0.008, -4.506], [1.276, 2.563, -4.508], [3.828, 7.666, -4.513], [2.553, -0.002, -3.614], [2.553, 2.557, -3.613], [2.555, 5.11, -3.62], [5.105, -0.003, -3.615], [5.108, 2.558, -3.614], [5.103, 5.11, -3.621], [2.555, 1.278, -2.71], [2.555, 3.832, -2.71], [2.555, 6.387, -2.71], [5.11, 1.278, -2.71], [5.11, 3.832, -2.71], [5.11, 6.387, -2.71], [3.832, 6.387, -1.807], [3.832, 1.278, -1.807], [3.832, 3.832, -1.807], [1.278, 6.387, -1.807], [1.278, 1.278, -1.807], [1.278, 3.832, -1.807], [3.832, 7.665, -0.903], [3.832, 2.555, -0.903], [3.832, 5.11, -0.903], [1.278, 7.665, -0.903], [1.278, 2.555, -0.903], [1.278, 5.11, -0.903], [0.0, 5.11, 0.0], [0.0, 0.0, 0.0], [0.0, 2.555, 0.0], [2.555, 5.11, 0.0], [2.555, 0.0, 0.0], [2.555, 2.555, 0.0], [0.0, 6.387, 0.903], [0.0, 1.278, 0.903], [0.0, 3.832, 0.903], [2.555, 6.387, 0.903], [2.555, 1.278, 0.903], [2.555, 3.832, 0.903], [1.278, 3.832, 1.807], [1.278, 6.387, 1.807], [1.278, 1.278, 1.807], [3.832, 3.832, 1.807], [3.832, 6.387, 1.807], [3.832, 1.278, 1.807], [1.278, 5.11, 2.71], [1.278, 7.665, 2.71], [1.278, 2.555, 2.71], [3.832, 5.11, 2.71], [3.832, 7.665, 2.71], [3.832, 2.555, 2.71], [2.555, 2.557, 3.606], [2.555, 5.111, 3.607], [2.554, -0.002, 3.602], [-0.0, 2.554, 3.61], [-0.0, 5.114, 3.608], [0.001, -0.001, 3.602], [2.555, 6.39, 4.517], [2.553, 1.275, 4.51], [5.111, 3.836, 4.509], [-0.004, 6.393, 4.513], [5.111, 1.272, 4.514], [2.551, 3.834, 4.514], [1.281, 1.27, 5.406], [1.276, 6.397, 5.406], [3.829, 1.274, 5.404], [3.83, 6.393, 5.409], [3.831, 3.831, 5.412], [1.277, 3.832, 5.417], [1.274, 0.002, 6.321], [3.834, 0.004, 6.318], [1.283, 2.56, 6.317], [3.841, 2.562, 6.322], [1.266, 5.106, 6.321], [3.827, 5.1, 6.316], [0.013, 2.427, 7.139], [5.095, 5.235, 7.14], [5.108, -0.002, 7.222], [2.554, -0.002, 7.238], [2.545, 5.147, 7.267], [2.565, 2.516, 7.267], [0.04, 1.316, 8.116], [5.069, 6.345, 8.117], [2.515, 6.402, 8.117], [2.595, 1.26, 8.116], [2.554, 3.831, 8.474], [3.957, 2.435, 9.324], [1.152, 5.228, 9.325], [1.348, 2.349, 9.329], [3.76, 5.313, 9.33], [2.554, -0.001, 9.6], [5.109, -0.001, 9.595], [2.554, 3.83, 11.26], [5.109, 3.83, 11.338], [1.722, 6.373, 11.556], [3.385, 1.288, 11.556], [0.828, 1.286, 11.578], [4.28, 6.374, 11.578], [0.863, 5.063, 13.488], [3.416, 5.075, 13.492], [2.553, 7.663, 13.592], [1.691, 2.585, 13.493], [5.108, 7.662, 13.581], [4.244, 2.597, 13.488], [1.712, 6.367, 15.615], [4.262, 6.375, 15.616], [3.396, 1.295, 15.615], [2.554, 3.831, 15.547], [0.846, 1.287, 15.617], [5.109, 3.831, 15.542], [2.556, 7.665, 17.684], [5.11, 7.666, 17.68], [4.244, 2.55, 17.62], [3.421, 5.117, 17.628], [1.69, 2.548, 17.628], [0.867, 5.116, 17.62]]}}, {"contact_face": "(110)", "contact_strains_percent": [5.7, -1.8], "area_angstrom2": 52.2, "formula": "B72N74V56", "electron_barrier_eV": 2.66, "hole_barrier_eV": 3.12, "interface_energy_J_per_m2": 2.53, "rough_electron_barriers_at_the_semiconductors_upper_and_lower_faces_from_the_field_in_its_middle_eV": [2.02, 3.31], "k_mesh": [6, 4, 1], "largest_force_eV_per_angstrom": 0.24, "relaxation_settled": true, "thickest_mixed_layer_angstrom": 0.0, "contact_atoms": 56, "contact_atoms_over_3.6_angstrom_from_the_semiconductors": 33, "structure_from_the_learned_potential": {"lattice_angstrom": [[-5.11, 0.0, 0.0], [-2.555, -10.22, 0.0], [0.588, -1.284, 31.51]], "species": ["V", "V", "V", "V", "V", "V", "V", "V", "V", "V", "V", "V", "V", "V", "V", "V", "N", "N", "N", "N", "B", "B", "B", "B", "B", "B", "B", "B", "N", "N", "N", "N", "N", "N", "N", "N", "B", "B", "B", "B", "B", "B", "B", "B", "N", "N", "N", "N", "N", "N", "N", "N", "B", "B", "B", "B", "B", "B", "B", "B", "N", "N", "N", "N", "N", "N", "N", "N", "B", "B", "B", "B", "B", "B", "B", "B", "N", "N", "N", "N", "N", "N", "N", "N", "B", "B", "B", "B", "B", "B", "B", "B", "N", "N", "N", "N", "N", "N", "N", "N", "B", "B", "B", "B", "B", "B", "B", "B", "N", "N", "N", "N", "N", "N", "N", "N", "B", "B", "B", "B", "B", "B", "B", "B", "N", "N", "N", "N", "N", "N", "N", "N", "B", "B", "B", "B", "B", "B", "B", "B", "N", "N", "N", "N", "N", "N", "N", "N", "B", "B", "B", "B", "B", "B", "B", "B", "N", "N", "N", "N", "N", "N", "V", "V", "V", "V", "V", "V", "V", "V", "V", "V", "V", "V", "V", "V", "V", "V", "V", "V", "V", "V", "V", "V", "V", "V", "V", "V", "V", "V", "V", "V", "V", "V", "V", "V", "V", "V", "V", "V", "V", "V"], "cartesian_positions_angstrom": [[-6.299, -9.554, -11.552], [-3.922, -8.328, -11.548], [-0.833, -0.688, -11.506], [-6.834, -6.974, -11.498], [-3.086, -1.957, -11.358], [-4.586, -5.704, -11.353], [-2.395, -4.432, -11.288], [-5.277, -3.228, -11.291], [-2.406, 0.012, -9.58], [-5.263, -7.674, -9.576], [-4.575, -1.39, -9.325], [-3.095, -6.27, -9.316], [-2.556, -8.94, -9.313], [-1.572, -2.536, -9.153], [-6.1, -5.123, -9.153], [-3.838, -3.829, -8.94], [-1.189, -0.17, -8.137], [-6.49, -7.497, -8.137], [-3.866, -7.635, -8.106], [-3.81, -0.031, -8.11], [-5.41, -2.57, -7.23], [-2.264, -5.09, -7.226], [-2.552, -0.023, -7.219], [-5.129, -7.641, -7.215], [-5.083, -0.038, -7.208], [-2.591, -7.625, -7.204], [-2.292, -2.576, -7.16], [-5.384, -5.095, -7.158], [-2.556, -3.837, -6.327], [-5.128, -3.826, -6.33], [-5.116, -8.945, -6.334], [-2.56, -8.944, -6.309], [-5.114, -1.305, -6.304], [-2.552, -1.293, -6.312], [-2.553, -6.358, -6.299], [-5.123, -6.372, -6.305], [-3.841, -3.833, -5.425], [-3.838, -6.357, -5.41], [-3.831, -1.307, -5.414], [-6.392, -8.942, -5.409], [-3.838, -8.938, -5.411], [-1.278, -1.27, -5.386], [-6.391, -6.392, -5.379], [-1.287, -3.832, -5.361], [-3.837, -0.009, -4.527], [-3.84, -5.097, -4.514], [-3.834, -2.566, -4.516], [-3.834, -7.659, -4.523], [-6.392, -7.667, -4.512], [-3.834, -10.215, -4.513], [-1.281, -2.551, -4.499], [-1.28, -5.112, -4.497], [-5.113, -10.22, -3.61], [-5.113, -7.663, -3.608], [-5.109, -5.11, -3.598], [-2.555, -10.217, -3.608], [-2.558, -7.666, -3.606], [-2.562, -5.11, -3.599], [-2.562, -2.555, -3.6], [-5.109, -2.555, -3.6], [-5.11, -8.942, -2.71], [-5.11, -6.387, -2.71], [-5.11, -3.832, -2.71], [-2.555, -8.942, -2.71], [-2.555, -6.387, -2.71], [-2.555, -3.832, -2.71], [-2.555, -1.278, -2.71], [-5.11, -1.278, -2.71], [-1.278, -1.278, -1.807], [-3.832, -8.942, -1.807], [-3.832, -6.387, -1.807], [-3.832, -1.278, -1.807], [-6.387, -8.942, -1.807], [-6.387, -6.387, -1.807], [-1.278, -3.832, -1.807], [-3.832, -3.832, -1.807], [-1.278, -0.0, -0.903], [-3.832, -7.665, -0.903], [-3.832, -5.11, -0.903], [-3.832, -0.0, -0.903], [-6.387, -7.665, -0.903], [-6.387, -5.11, -0.903], [-1.278, -2.555, -0.903], [-3.832, -2.555, -0.903], [-5.11, -2.555, 0.0], [-0.0, -0.0, 0.0], [-2.555, -7.665, 0.0], [-2.555, -2.555, 0.0], [-2.555, -0.0, 0.0], [-5.11, -7.665, 0.0], [-5.11, -5.11, 0.0], [-2.555, -5.11, 0.0], [-5.11, -1.278, 0.903], [-2.555, -8.942, 0.903], [-2.555, -6.387, 0.903], [-2.555, -1.278, 0.903], [-5.11, -8.942, 0.903], [-5.11, -6.387, 0.903], [-5.11, -3.832, 0.903], [-2.555, -3.832, 0.903], [-3.832, -3.832, 1.807], [-3.832, -1.278, 1.807], [-6.387, -8.942, 1.807], [-1.278, -3.832, 1.807], [-1.278, -1.278, 1.807], [-3.832, -8.942, 1.807], [-3.832, -6.387, 1.807], [-6.387, -6.387, 1.807], [-3.832, -2.555, 2.71], [-3.832, -0.0, 2.71], [-6.387, -7.665, 2.71], [-1.278, -2.555, 2.71], [-1.278, -0.0, 2.71], [-3.832, -7.665, 2.71], [-3.832, -5.11, 2.71], [-6.387, -5.11, 2.71], [-2.546, -5.115, 3.594], [-2.556, -2.556, 3.601], [-2.564, 0.008, 3.603], [-5.108, -5.111, 3.598], [-5.107, -2.55, 3.599], [0.0, 0.011, 3.604], [-2.559, -7.668, 3.585], [-5.107, -7.663, 3.594], [-2.55, -6.402, 4.494], [-5.104, -6.388, 4.508], [-2.561, -1.282, 4.523], [-5.126, -8.934, 4.517], [-5.117, -1.276, 4.523], [-5.097, -3.827, 4.524], [-2.569, -8.927, 4.525], [-2.544, -3.834, 4.52], [-3.819, -6.412, 5.372], [-1.289, -1.265, 5.39], [-6.381, -6.41, 5.374], [-3.841, -1.256, 5.391], [-1.256, -3.849, 5.394], [-6.398, -8.917, 5.407], [-3.818, -3.856, 5.406], [-3.862, -8.92, 5.41], [-6.434, -10.198, 6.31], [-6.367, -5.106, 6.298], [-3.787, -5.142, 6.311], [-1.325, 0.002, 6.323], [-6.381, -7.66, 6.336], [-3.844, -7.641, 6.333], [-1.25, -2.571, 6.341], [-3.817, -2.559, 6.37], [-2.5, -5.355, 7.08], [-5.172, -10.206, 7.107], [-2.516, -2.693, 7.169], [-5.101, -2.358, 7.184], [-5.072, -5.314, 7.211], [-5.109, -7.342, 7.246], [-2.559, -7.68, 7.24], [-2.624, -10.19, 7.28], [-2.39, -6.323, 8.125], [-2.705, -8.934, 8.142], [-5.184, -1.309, 8.175], [-4.985, -4.44, 8.419], [-2.716, -0.111, 8.482], [-2.465, -3.14, 8.493], [-5.536, -6.334, 9.254], [-4.59, -8.793, 9.418], [-3.326, -5.039, 9.519], [-1.66, -1.342, 9.583], [-6.931, -10.212, 9.578], [-4.042, -2.58, 9.598], [-2.487, -7.607, 9.613], [-1.122, -3.839, 9.76], [-6.195, -8.294, 11.567], [-4.036, -6.999, 11.57], [-3.358, -9.563, 11.602], [-1.843, -5.769, 11.647], [-3.061, -0.627, 11.676], [-5.338, -1.906, 11.702], [-4.728, -4.503, 11.734], [-2.535, -3.188, 11.782], [-1.043, -3.857, 13.793], [-3.909, -2.552, 13.802], [-1.65, -1.254, 13.764], [-2.587, -7.666, 13.731], [-5.495, -6.413, 13.746], [-3.275, -5.144, 13.776], [-4.5, 0.025, 13.745], [-4.809, -8.916, 13.72], [-4.704, -4.496, 15.888], [-2.467, -3.215, 15.883], [-5.336, -1.93, 15.875], [-6.261, -8.284, 15.861], [-4.033, -7.024, 15.874], [-1.815, -5.758, 15.891], [-3.08, -0.632, 15.861], [-3.393, -9.566, 15.855], [-3.253, -5.117, 18.04], [-1.05, -3.875, 18.016], [-3.918, -2.606, 17.991], [-4.819, -8.912, 17.942], [-2.573, -7.622, 18.0], [-5.452, -6.358, 18.021], [-1.665, -1.309, 17.937], [-4.518, 0.0, 17.939]]}, "structure_relaxed_in_r2scan": {"lattice_angstrom": [[-5.11, 0.0, 0.0], [-2.555, -10.22, 0.0], [0.567, -1.334, 31.352]], "species": ["V", "V", "V", "V", "V", "V", "V", "V", "V", "V", "V", "V", "V", "V", "V", "V", "N", "N", "N", "N", "B", "B", "B", "B", "B", "B", "B", "B", "N", "N", "N", "N", "N", "N", "N", "N", "B", "B", "B", "B", "B", "B", "B", "B", "N", "N", "N", "N", "N", "N", "N", "N", "B", "B", "B", "B", "B", "B", "B", "B", "N", "N", "N", "N", "N", "N", "N", "N", "B", "B", "B", "B", "B", "B", "B", "B", "N", "N", "N", "N", "N", "N", "N", "N", "B", "B", "B", "B", "B", "B", "B", "B", "N", "N", "N", "N", "N", "N", "N", "N", "B", "B", "B", "B", "B", "B", "B", "B", "N", "N", "N", "N", "N", "N", "N", "N", "B", "B", "B", "B", "B", "B", "B", "B", "N", "N", "N", "N", "N", "N", "N", "N", "B", "B", "B", "B", "B", "B", "B", "B", "N", "N", "N", "N", "N", "N", "N", "N", "B", "B", "B", "B", "B", "B", "B", "B", "N", "N", "N", "N", "N", "N", "V", "V", "V", "V", "V", "V", "V", "V", "V", "V", "V", "V", "V", "V", "V", "V", "V", "V", "V", "V", "V", "V", "V", "V", "V", "V", "V", "V", "V", "V", "V", "V", "V", "V", "V", "V", "V", "V", "V", "V"], "cartesian_positions_angstrom": [[-6.283, -9.571, -11.568], [-3.919, -8.328, -11.553], [-0.832, -0.713, -11.498], [-6.819, -6.961, -11.486], [-3.099, -1.991, -11.365], [-4.562, -5.681, -11.341], [-2.385, -4.439, -11.257], [-5.294, -3.229, -11.266], [-2.413, 0.006, -9.628], [-5.25, -7.683, -9.621], [-4.599, -1.412, -9.325], [-3.074, -6.247, -9.317], [-2.556, -8.94, -9.307], [-1.576, -2.577, -9.145], [-6.085, -5.089, -9.143], [-3.836, -3.83, -9.028], [-1.204, -0.142, -8.148], [-6.459, -7.522, -8.147], [-3.843, -7.626, -8.123], [-3.82, -0.04, -8.126], [-5.335, -2.585, -7.239], [-2.328, -5.081, -7.24], [-2.538, -0.023, -7.25], [-5.125, -7.64, -7.247], [-5.089, -0.04, -7.225], [-2.573, -7.622, -7.224], [-2.376, -2.582, -7.164], [-5.282, -5.086, -7.165], [-2.549, -3.839, -6.314], [-5.12, -3.831, -6.311], [-5.103, -8.941, -6.348], [-2.555, -8.939, -6.321], [-5.111, -1.306, -6.315], [-2.548, -1.294, -6.325], [-2.546, -6.358, -6.309], [-5.108, -6.371, -6.32], [-3.834, -3.83, -5.425], [-3.827, -6.361, -5.429], [-3.83, -1.304, -5.435], [-6.384, -8.952, -5.442], [-3.828, -8.942, -5.433], [-1.27, -1.278, -5.412], [-6.385, -6.387, -5.409], [-1.28, -3.828, -5.38], [-3.829, -0.008, -4.528], [-3.835, -5.101, -4.512], [-3.831, -2.56, -4.512], [-3.829, -7.661, -4.526], [-6.384, -7.672, -4.522], [-3.832, -10.222, -4.514], [-1.278, -2.552, -4.497], [-1.275, -5.108, -4.502], [-5.111, -10.22, -3.621], [-5.107, -7.665, -3.624], [-5.107, -5.11, -3.61], [-2.548, -10.219, -3.622], [-2.553, -7.666, -3.622], [-2.556, -5.109, -3.612], [-2.559, -2.555, -3.61], [-5.106, -2.555, -3.609], [-5.11, -8.942, -2.71], [-5.11, -6.387, -2.71], [-5.11, -3.832, -2.71], [-2.555, -8.942, -2.71], [-2.555, -6.387, -2.71], [-2.555, -3.832, -2.71], [-2.555, -1.278, -2.71], [-5.11, -1.278, -2.71], [-1.278, -1.278, -1.807], [-3.832, -8.942, -1.807], [-3.832, -6.387, -1.807], [-3.832, -1.278, -1.807], [-6.387, -8.942, -1.807], [-6.387, -6.387, -1.807], [-1.278, -3.832, -1.807], [-3.832, -3.832, -1.807], [-1.278, 0.0, -0.903], [-3.832, -7.665, -0.903], [-3.832, -5.11, -0.903], [-3.832, 0.0, -0.903], [-6.387, -7.665, -0.903], [-6.387, -5.11, -0.903], [-1.278, -2.555, -0.903], [-3.832, -2.555, -0.903], [-5.11, -2.555, 0.0], [0.0, 0.0, 0.0], [-2.555, -7.665, 0.0], [-2.555, -2.555, 0.0], [-2.555, 0.0, 0.0], [-5.11, -7.665, 0.0], [-5.11, -5.11, 0.0], [-2.555, -5.11, 0.0], [-5.11, -1.278, 0.903], [-2.555, -8.942, 0.903], [-2.555, -6.387, 0.903], [-2.555, -1.278, 0.903], [-5.11, -8.942, 0.903], [-5.11, -6.387, 0.903], [-5.11, -3.832, 0.903], [-2.555, -3.832, 0.903], [-3.832, -3.832, 1.807], [-3.832, -1.278, 1.807], [-6.387, -8.942, 1.807], [-1.278, -3.832, 1.807], [-1.278, -1.278, 1.807], [-3.832, -8.942, 1.807], [-3.832, -6.387, 1.807], [-6.387, -6.387, 1.807], [-3.832, -2.555, 2.71], [-3.832, 0.0, 2.71], [-6.387, -7.665, 2.71], [-1.278, -2.555, 2.71], [-1.278, 0.0, 2.71], [-3.832, -7.665, 2.71], [-3.832, -5.11, 2.71], [-6.387, -5.11, 2.71], [-2.552, -5.113, 3.606], [-2.556, -2.562, 3.61], [-2.557, 0.012, 3.608], [-5.106, -5.115, 3.608], [-5.108, -2.558, 3.612], [-0.004, 0.008, 3.612], [-2.556, -7.67, 3.602], [-5.111, -7.661, 3.602], [-2.548, -6.394, 4.493], [-5.105, -6.388, 4.508], [-2.565, -1.283, 4.512], [-5.117, -8.931, 4.507], [-5.117, -1.281, 4.523], [-5.1, -3.836, 4.528], [-2.566, -8.935, 4.515], [-2.545, -3.835, 4.527], [-3.817, -6.409, 5.389], [-1.297, -1.26, 5.404], [-6.384, -6.414, 5.397], [-3.837, -1.254, 5.408], [-1.256, -3.849, 5.422], [-6.396, -8.92, 5.413], [-3.822, -3.854, 5.429], [-3.852, -8.921, 5.423], [-6.433, -10.196, 6.303], [-6.359, -5.11, 6.313], [-3.795, -5.142, 6.317], [-1.322, 0.001, 6.316], [-6.382, -7.667, 6.326], [-3.838, -7.64, 6.322], [-1.263, -2.565, 6.349], [-3.822, -2.556, 6.368], [-2.502, -5.35, 7.099], [-5.171, -10.172, 7.116], [-2.527, -2.69, 7.189], [-5.106, -2.341, 7.183], [-5.069, -5.308, 7.23], [-5.103, -7.418, 7.256], [-2.56, -7.69, 7.235], [-2.626, -10.188, 7.281], [-2.406, -6.349, 8.11], [-2.712, -8.94, 8.131], [-5.181, -1.31, 8.169], [-4.993, -4.528, 8.476], [-2.717, -0.169, 8.472], [-2.498, -3.149, 8.501], [-5.528, -6.407, 9.266], [-4.562, -8.845, 9.42], [-3.319, -5.103, 9.541], [-1.668, -1.373, 9.585], [-6.92, -10.232, 9.559], [-4.094, -2.653, 9.621], [-2.473, -7.636, 9.613], [-1.151, -3.873, 9.778], [-6.154, -8.349, 11.592], [-4.038, -7.069, 11.595], [-3.328, -9.593, 11.624], [-1.868, -5.831, 11.638], [-3.054, -0.662, 11.704], [-5.368, -1.948, 11.73], [-4.776, -4.547, 11.765], [-2.565, -3.235, 11.801], [-1.114, -3.936, 13.745], [-3.96, -2.609, 13.776], [-1.655, -1.301, 13.725], [-2.547, -7.738, 13.712], [-5.493, -6.486, 13.692], [-3.339, -5.226, 13.744], [-4.478, -0.027, 13.712], [-4.782, -8.971, 13.691], [-4.778, -4.569, 15.81], [-2.529, -3.302, 15.809], [-5.376, -1.994, 15.8], [-6.221, -8.343, 15.807], [-4.008, -7.087, 15.826], [-1.839, -5.831, 15.822], [-3.071, -0.707, 15.783], [-3.368, -9.625, 15.792], [-3.285, -5.178, 17.937], [-1.101, -3.953, 17.892], [-3.966, -2.693, 17.868], [-4.804, -8.953, 17.83], [-2.552, -7.666, 17.892], [-5.454, -6.405, 17.922], [-1.695, -1.399, 17.81], [-4.517, -0.067, 17.832]]}}], "notes_on_the_results": {"notes": ["in each cell the relaxation counts as settled only because its last two steps gained under 0.03 eV, so its energy could fall further", "the search could add or remove atoms at the chemical potentials given, as if from a reservoir, and the interface energy includes what that gained; had the two crystals been their only source, with pure elements left over, the same cells would give 2.89 J/m², or less if those elements reacted in turn"]}, "run_times": ["structure search with the learned potential PET-MAD, 4 runs (137 to 202 atoms): 608 to 1,236 s each on 16 vCPUs (AMD EPYC, Intel Xeon).", "r²SCAN relaxation in our DFT code, 2 runs (155 to 202 atoms): 320 to 779 s each on 16 vCPUs (AMD EPYC).", "r²SCAN single point in our DFT code (155 atoms): 448 s on 16 vCPUs (AMD EPYC).", "r²SCAN relaxation of a contact's cell in our DFT code (202 atoms): 413 s on 16 vCPUs (Intel Xeon).", "r²SCAN single point of a contact's cell in our DFT code (202 atoms): 213 s on 16 vCPUs (Intel Xeon).", "r²SCAN single point of the bulk semiconductor in our DFT code (2 atoms): 2 s on 16 vCPUs (AMD EPYC).", "r²SCAN single points of the bulk references in our DFT code, 3 runs (1 to 12 atoms): 3 to 7 s each on 8 vCPUs (AMD EPYC, Intel Xeon).", "r²SCAN single points of the bulk references in our DFT code (2 atoms): 7 s on 16 vCPUs (AMD EPYC)."]}